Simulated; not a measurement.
{"formula": "Zn2SnTe4", "space_group": "P-42m", "property": "electric field gradients and quadrupole couplings", "method": {"name": "r²SCAN+rVV10", "program": "dft", "known_error": "In our tests on 74 crystals, 83 quadrupole couplings of various elements lay typically 10% from the measured ones, and within 25% four times in five, though small ones can be far off."}, "notes": ["The gradients are for atoms at rest. Vzz is the tensor's principal value of largest size. A coupling is the size of eQVzz/h, for the isotope's tabulated quadrupole moment Q (Stone, IAEA, INDC(NDS)-0833, 2021).", "Spin–orbit coupling is left out, which can move the gradients at and beside Sn and Te. In our tests it moved some heavy elements' by next to nothing, and Bi's in Bi₂Se₃ by over half."], "caution": "Some of these results are doubtful; see the notes after them.", "structure": {"cell": {"a": 6.055, "c": 6.008}, "sites": [["Zn", "2e", 0.5, 0, 0], ["Sn", "1b", 0.5, 0.5, 0.5], ["Te", "4n", 0.2241, 0.2241, 0.257]], "relaxed_in": "r²SCAN+rVV10", "starting_structure": "a calculated one from the Alexandria database"}, "values": {"sites": {"Zn": {"Vzz_1e21_V_per_m2": -0.53, "asymmetry": 0.27, "Vzz_axis": "at right angles to c", "isotope": "67Zn", "quadrupole_coupling_size_MHz": 1.56, "highest_NQR_line_MHz": 0.462}, "Sn": {"Vzz_1e21_V_per_m2": -0.15, "asymmetry": 0.0}, "Te": {"Vzz_1e21_V_per_m2": 42.0, "asymmetry": 0.58}}}, "ground_state": {"method": "r²SCAN+rVV10", "program": "dft", "energy_above_hull_meV_per_atom": 30, "magnetic_order": "none"}, "notes_on_the_results": {"notes": ["At Sn and Te, a coarser mesh of k-points may change the gradient by up to a quarter, or by 0.04 × 10²¹ V/m² where it is small.", "The remaining notes are on the crystal's structure and ground state.", "The ground state's bands, in r²SCAN+rVV10, touch or overlap only slightly, and that functional can close a real gap."]}, "run_times": {"this_property": ["r²SCAN+rVV10 single point with electric field gradients, 2 runs (7 atoms): 15 s (864 k-points) and 25 s (1,764 k-points) on 16 vCPUs (AMD EPYC)."]}}